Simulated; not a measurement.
{"formula": "K2AgNbS4", "space_group": "Fddd", "property": "orbital make-up of the electronic states", "method": {"name": "r²SCAN+rVV10, with Löwdin's projections of the states", "program": "our DFT code", "known_error": "In our tests on 61 crystals, our DFT code and VASP agreed within 0.05 eV on a centre and 1 point on a share nine times in ten, but another choice of orbitals often changes a share by 10 to 60% of itself, and typically moves a centre by 0.1 eV, or by 0.3 for an early metal's d and 0.7 for a metal's p."}, "notes": ["Our DFT code projects the states on free atoms' orbitals, made orthogonal by Löwdin's method, and our own script averages over energy, so counts and shares are approximate.", "A shell's centre is the mean energy of the middle 80% of its filled states, over all its element's atoms, and its marks are the means around their 10% and 90% points. Its count includes its share of the bonds, so a formally empty shell has one too.", "Energies are from the valence-band top, and states are counted down to −12 eV, or −17 for K 3p, Nb 4d and S 3p. A shell may have gaps between its marks, so its centre is a mean and needn't be a level. Weight in a distant band can pull a mark far out, and the centre too.", "The shares of the highest filled and the lowest empty state are means over any states that are degenerate with them. Those within 0.3 eV can differ, since a flatter band nearby can outweigh that state.", "The rest of the states lies in shells that aren't named, such as most elements' outer s, or in no orbital, as between the atoms. Most metals' empty p shells aren't projected on, so their neighbours' counts and shares take in part of that weight.", "The remaining notes are on the crystal's structure and ground state.", "r²SCAN+rVV10 puts Cu's and Ag's filled d levels too high, so such a compound's gap is typically 0.6 to 1.1 eV too narrow, and can close."], "values": {"filled_shells": {"K 3p": {"electrons_per_atom": 6.0, "centre_eV": -13.22, "lower_mark_eV": -13.3, "upper_mark_eV": -13.1}, "Ag 4d": {"electrons_per_atom": 9.8, "centre_eV": -3.51, "lower_mark_eV": -4.3, "upper_mark_eV": -1.3}, "Nb 4d": {"electrons_per_atom": 4.0, "centre_eV": null, "lower_mark_eV": null, "upper_mark_eV": -1.7}, "S 3p": {"electrons_per_atom": 4.7, "centre_eV": -2.0, "lower_mark_eV": -3.9, "upper_mark_eV": -0.5}}, "shares_within_0.3_eV_of_the_valence_band_top_percent": {"S 3p": 82, "Ag 4d": 15, "Nb 4d": 1, "the rest": 2}, "shares_within_0.3_eV_of_the_conduction_band_bottom_percent": {"Nb 4d": 57, "S 3p": 30, "Ag 4d": 2, "the rest": 12}, "shares_of_the_highest_filled_state_percent": {"S 3p": 83, "Ag 4d": 15, "the rest": 2}, "shares_of_the_lowest_empty_state_percent": {"Nb 4d": 52, "S 3p": 30, "Ag 4d": 2, "the rest": 16}}, "structure": {"origin_choice": 2, "cell": {"a": 5.889, "b": 13.079, "c": 22.374}, "sites": [["K", "16g", 0.125, 0.125, 0.4434], ["Ag", "8a", 0.125, 0.125, 0.125], ["Nb", "8b", 0.125, 0.125, 0.625], ["S", "32h", 0.0904, 0.2701, 0.9343]], "relaxed_in": "r²SCAN+rVV10", "starting_structure": "a measured one from the Crystallography Open Database"}, "ground_state": {"method": "r²SCAN+rVV10", "program": "our DFT code", "energy_above_hull_meV_per_atom": 0, "magnetic_order": "none"}, "notes_on_the_results": {"notes": ["Part of Nb 4d lies far down, among the s bands, which pull its lower mark down to −8.5 eV, and can pull its centre too, which comes out at −2.87 eV, so neither is given as a value.", "The highest energy at which K 3p holds most of the states is −13.13 eV, and the next band begins 0.65 eV above that."]}, "run_times": {"this_property": ["Our DFT code, r²SCAN+rVV10 single point with density of states (16 atoms, 5×5×5 k-mesh, 11×11×11 k-mesh for the density of states): 72 s on 16 vCPUs (AMD EPYC)."]}}